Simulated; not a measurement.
{"formula": "CePdGa3", "space_group": "Cmcm", "property": "a calculation that gave no result", "of": {"calculation": "a slab", "settings": {"faces": 3, "most_electrons": 2100, "hybrid_electrons": 1200, "states": true, "thickness": 12, "hybrid": false}, "face": "(0 0 1)", "cut": "2 of 2"}, "method": {"name": "a slab, for the crystal as relaxed in r²SCAN", "program": "dft"}, "notes": ["The remaining notes are on the crystal's structure and ground state.", "r²SCAN leaves the 4f electron of trivalent Ce at the Fermi level, which can make an insulator a metal. A partly filled 4f shell has several states in r²SCAN, and a calculation can end in one that is up to 0.1 eV per atom above the lowest.", "r²SCAN can give a metal moments that are too large, or that the real one lacks, and can choose the wrong order."], "caution": "Some of these results are doubtful; see the notes after them.", "structure": {"cell": {"a": 6.401, "b": 10.289, "c": 5.871}, "sites": [["Ce", "4c", 0, 0.2316, 0.25], ["Pd", "4c", 0, 0.9055, 0.25], ["Ga", "4c", 0, 0.6634, 0.25], ["Ga", "8e", 0.2854, 0, 0]], "relaxed_in": "r²SCAN", "starting_structure": "a calculated one from the Materials Project"}, "ground_state": {"method": "r²SCAN", "program": "dft", "energy_above_hull_meV_per_atom": 0, "magnetic_order": "antiferromagnetic"}, "notes_on_the_results": {"notes": ["Those differ slightly, which adds to the error of any difference between the runs, and can by itself fail a check.", "The slab of (0 0 1) gave no values. A run needed more time or memory than it was given.", "The remaining notes are on the crystal's structure and ground state.", "Learned potentials relaxed some other structures of this formula and put them higher, and DFT didn't calculate them, so one may still be lower."]}, "run_times": {"this_calculation": ["The learned potential PET-OMat, first guess at the structure, which DFT may not use (20 atoms): 4 s on 4 vCPUs (AMD EPYC).", "The learned potential PET-OMat, screening and relaxations of candidate slabs, 5 runs: from 12 s (at most 96 atoms) to 3.5 min (at most 96 atoms, 10 faces) on 16 vCPUs, summing to 8.1 min.", "r²SCAN relaxation in a fixed cell (40 atoms, 25 k-points, spin-polarised, cell with vacuum, 5 steps): 4.6 min on 16 vCPUs (Intel Xeon).", "r²SCAN relaxation in a fixed cell (100 atoms, 12 k-points, spin-polarised, cell with vacuum, 6 steps): 35 min on 32 vCPUs (Intel Xeon).", "r²SCAN single point, 5 runs (spin-polarised): from 4.6 min (20 atoms, 648 k-points) to 93 min (100 atoms, 24 k-points, cell with vacuum) on 16 vCPUs (Intel Xeon), summing to 2.0 h.", "r²SCAN relaxation in a fixed cell, with its SCF unconverged, 2 runs (40 atoms, 24 k-points, spin-polarised, cell with vacuum): 44 to 60 min each on 16 vCPUs (Intel Xeon).", "r²SCAN relaxation in a fixed cell (40 atoms, 24 k-points, spin-polarised, cell with vacuum, 5 steps): 3.4 h on 32 vCPUs (Intel Xeon).", "r²SCAN single point, with its SCF unconverged (40 atoms, 54 k-points, spin-polarised, cell with vacuum): 91 min on 16 vCPUs (Intel Xeon).", "r²SCAN single point (40 atoms, 54 k-points, spin-polarised, cell with vacuum): 4.3 h on 32 vCPUs (Intel Xeon).", "r²SCAN relaxation in a fixed cell, unfinished (40 atoms, 24 k-points, spin-polarised, cell with vacuum): 5.0 h on 32 vCPUs (Intel Xeon).", "Together these used 512 vCPU-hours."]}}